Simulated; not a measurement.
{"formula": "LaIrP", "space_group": "I4_1md", "property": "phonon-limited electrical resistivity", "method": {"name": "Harmonic phonons and their coupling to the electrons by linear response in r²SCAN, without spin–orbit coupling, and then the Boltzmann equation, whose result our own script scales to the converged plasma energy", "program": "dft", "known_error": "In our tests it gave 0.35 to 1.6 times the measured resistivities of 37 compounds, and typically 0.85 times."}, "notes": ["The mesh of phonons stands for a supercell 11 Å wide. The electrons' smearing of 0.4 eV, with which the phonons were calculated, can hide a weak charge-density wave. For the sums over the Fermi surface, the phonons and their coupling were interpolated onto a much denser mesh.", "The resistivity that is given without an axis is the inverse of the conductivity's mean over directions, the mean free path is a mean too, and the plasma energy a root mean square.", "Spin–orbit coupling is left out, which may matter with Ir.", "In our tests on 20 superconductors, λ in r²SCAN was typically 1.5 times the value inferred from experiment.", "The remaining notes are on the crystal's structure and ground state.", "A real form can lie above another if it is made at high pressure or temperature. DFT can also misrank two forms, as r²SCAN puts rutile above anatase, and hcp Co above bcc."], "caution": "Some of these results are doubtful; see the notes after them.", "values": {"resistivity_300K_microohm_cm": 100, "resistivity_by_axis_300K_microohm_cm": {"a": 100, "c": 100}, "resistivity_rise_300K_percent_per_K": 0.36, "resistivity_77K_microohm_cm": 19, "resistivity_of_8nm_wire_along_best_of_three_axes_300K_microohm_cm": 110, "current_weighted_mean_free_path_300K_nm": 2.1, "drude_lifetime_300K_fs": 4.8, "electronic_thermal_conductivity_by_wiedemann_franz_300K_W_per_m_K": 7.3, "plasma_energy_eV": 3.2, "plasma_energy_by_axis_eV": {"a": 3.3, "c": 2.9}, "root_mean_square_fermi_speed_1e6_m_per_s": 0.4, "states_of_both_spins_at_fermi_level_per_eV_per_atom": 0.52, "electron_phonon_coupling_lambda": 0.81, "transport_electron_phonon_coupling": 0.89, "phonon_energy_below_which_half_of_the_transport_coupling_lies_meV": 11, "phonon_energy_below_which_half_of_the_resistivity_at_77K_lies_meV": 9.9}, "measured": ["Measured: electron–phonon coupling constant 0.67.", "Measured: electron–phonon coupling constant 0.67 (by McMillan's formula, review quoting the group's 2014 measurements)."], "structure": {"cell": {"a": 4.161, "c": 14.307}, "sites": [["La", "4a", 0, 0, 0], ["Ir", "4a", 0, 0, 0.4115], ["P", "4a", 0, 0, 0.5788]], "relaxed_in": "r²SCAN", "starting_structure": "a calculated one from the Materials Project"}, "ground_state": {"method": "r²SCAN", "program": "dft", "energy_above_hull_meV_per_atom": 36, "magnetic_order": "none"}, "notes_on_the_results": {"notes": ["In μΩ cm, the resistivity is 1207 times the transport coupling, λ_tr, over the square of the plasma energy in eV, times 0.97 for how fully 300 K excites the phonons, and times 0.99 for the rest: the current favours the states that scatter least, and the bands change within kT of the Fermi level. The rise with temperature and the value at 77 K are by Ziman's formula, which at 77 K lay 10 to 80% above the full Boltzmann equation in our tests.", "The mean free path is so short that a real crystal's resistivity would begin to saturate, below the value given. The wire is a square one along a, the best of three directions at right angles, whose walls scatter every electron diffusely. Wires in other directions may differ: in our two tests on cubic metals, they gave up to 7% more in NiAl, and about twice as much in ReO₃.", "The mean free path isn't scaled to the converged plasma energy, and its convergence with the mesh for the Fermi surface wasn't checked. With an eighth of the points on the mesh for the Fermi surface, the resistivity comes out within 1%, and the wire's differs by under 1%. The full mesh's density of states is within 3% of the converged one. The phonons' own mesh wasn't refined. The phonons were calculated directly at none of the wavevectors that would double the primitive cell, so an instability there could be missed.", "The remaining notes are on the crystal's structure and ground state.", "The crystal lies 36 meV per atom above another structure of this formula, one from Alexandria in space group P2_13."]}, "run_times": {"this_property": ["r²SCAN single point, 2 runs (6 atoms): 8 s (72 k-points) and 17 s (800 k-points) on 4 vCPUs (Intel Xeon).", "r²SCAN relaxation (6 atoms, 400 k-points, 2 steps): 18 s on 4 vCPUs (Intel Xeon).", "r²SCAN DFPT electron–phonon coupling with its ground state, Boltzmann resistivity and Eliashberg equations (6 atoms, 243 k-points, 9-point q-mesh, 4,608-point fine k- and q-mesh): 20 min on 16 vCPUs (AMD EPYC).", "Together these used 5.3 vCPU-hours."]}}